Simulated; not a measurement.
{"formula": "Sr2Cu2ZnO2S2", "space_group": "I4/mmm", "property": "vacancy", "of": {"defect": "Cu vacancy", "charge": 0}, "method": {"name": "r²SCAN supercell, relaxed in a fixed cell", "program": "dft", "known_error": "In 25 pure metals the vacancy's energy was 0.3 eV from the measured one on average and up to 1.1 eV off, and five vacancies other than O's in compounds with a gap were 0.2 to 1.1 eV too low; no alloy or metallic compound was checked, and of magnetic compounds only two oxides, whose O vacancies were 0.3 and 0.9 eV too high."}, "notes": ["It is in a supercell of 81 atoms that repeats every 12.0 Å.", "This functional tends to spread holes that may really be localised, with a distortion and a deep level, and no starting structure was made to localise a single one.", "Only the neutral defect was calculated, though in a crystal with a gap a charged one may cost less.", "The remaining notes are on the crystal's structure and ground state.", "r²SCAN puts Cu's and Ag's filled d levels too high, so such a compound's gap is typically 0.6 to 1.1 eV too narrow, and can close."], "caution": "Some of these results are doubtful; see the notes after them.", "values": {"formation_energy_with_its_atom_put_in_its_element_eV": -0.2, "the_same_with_no_atom_moved_eV": -0.03, "element_as": "fcc Cu (space group Fm-3m)", "change_of_net_moment_muB": null}, "structure": {"cell": {"a": 3.99, "c": 17.769}, "sites": [["Sr", "4e", 0, 0, 0.4081], ["Cu", "4d", 0, 0.5, 0.25], ["Zn", "2a", 0, 0, 0], ["O", "4c", 0, 0.5, 0], ["S", "4e", 0, 0, 0.1737]], "relaxed_in": "r²SCAN", "starting_structure": "a calculated one from the Materials Project"}, "ground_state": {"method": "r²SCAN", "program": "dft", "energy_above_hull_meV_per_atom": 76, "magnetic_order": "none"}, "notes_on_the_results": {"notes": ["Since its energy is below zero, the perfect crystal would give up some Cu to the element.", "Relaxing moves the nearest atoms: 4 S by 0.05 Å outwards; 4 Cu by 0.09 Å inwards.", "It has no moment in this cell, where both spins share an odd number of electrons equally, though a lone vacancy would have at least one unpaired. The crystal's gap in r²SCAN is 1.28 eV, and the vacancy leaves 1.0 holes in the valence band or near it. Electrons or holes crowd the band of so small a cell, and an estimate of that, 0.25 eV, has been taken off the energy. Even so, the vacancy's energy can lie 0.5 eV from a lone one's.", "A learned potential (PET-OMat) gave DFT its first guess, and found no other low minimum by pushing the atoms around this vacancy."]}, "run_times": {"this_property": ["The learned potential PET-OMat, relaxations of a supercell with a vacancy (80 atoms, 1 defect position): 45 s on 16 vCPUs (AMD EPYC).", "r²SCAN relaxation in a fixed cell, 2 runs (2×2×2 k-mesh): 25 s (81 atoms, 4 steps) and 30 s (80 atoms, 5 steps) on 16 vCPUs (Intel Xeon).", "r²SCAN single point, 3 runs (80 atoms): from 27 s (16 k-points) to 49 s (2×2×2 k-mesh, spin-polarised) on 16 vCPUs (Intel Xeon), summing to 1.9 min.", "r²SCAN single point, 3 runs: from 6 s (9 atoms, 72 k-points) to 56 s (80 atoms, 2×2×2 k-mesh) on 4 vCPUs (Intel Xeon), summing to 70 s.", "Together these used 61 vCPU-minutes.", "Its runs, timed or not, include those on the perfect crystal, but not any shared ones behind its element's energy."]}}